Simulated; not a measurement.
{"formula": "Fe4(P4O13)(PO4)(P2O7)", "space_group": "P-1", "property": "refractive index and optical absorption", "method": {"name": "r²SCAN+U by independent particles, moved to HSE06's gap, without excitons, local fields, phonons or spin–orbit coupling", "program": "dft", "known_error": "Our tests don't cover a spectrum that fails its checks."}, "notes": ["HSE06 can hold up moments and open a false gap in a compound that is really a metal, as many with one d electron or a mixed valence are.", "Coordinates of k are in the reciprocal axes of the conventional cell.", "The remaining notes are on the crystal's structure and ground state.", "In our tests on oxides, the gap in r²SCAN with a U missed measured ones by 0.5 eV on average, and was about as often too wide as too narrow.", "r²SCAN+U can choose the wrong magnetic order, or give one to a crystal that really has none."], "caution": "Some of these results are doubtful; see the notes after them.", "values": {"refractive_index_at_589_nm": null, "onset_of_direct_absorption_at_1_per_μm_eV": null}, "structure": {"cell": {"a": 10.224, "b": 10.208, "c": 10.637, "alpha": 108.47, "beta": 111.65, "gamma": 104.99}, "sites": [["Fe", "2i", -0.0009, 0.4046, 0.2373], ["Fe", "2i", 0.0138, 0.168, 0.3864], ["Fe", "2i", 0.4861, 0.3268, 0.9124], ["Fe", "2i", 0.5011, 0.1206, 0.4234], ["P", "2i", 0.2284, 0.6772, 0.615], ["P", "2i", 0.2426, 0.4653, 0.7416], ["P", "2i", 0.249, 0.1083, 0.9751], ["P", "2i", 0.2522, 0.0376, 0.5484], ["P", "2i", 0.2652, 0.2755, 0.2653], ["P", "2i", 0.3041, 0.5584, 0.2373], ["P", "2i", 0.3096, 0.8768, 0.0656], ["O", "2i", 0.1121, 0.0005, 0.8219], ["O", "2i", 0.118, 0.7152, 0.6742], ["O", "2i", 0.1289, 0.4843, 0.1634], ["O", "2i", 0.1326, 0.4946, 0.7984], ["O", "2i", 0.133, 0.2808, 0.2976], ["O", "2i", 0.1377, 0.7776, 0.9614], ["O", "2i", 0.1358, 0.8997, 0.5399], ["O", "2i", 0.1402, 0.5617, 0.4509], ["O", "2i", 0.1464, 0.0617, 0.4219], ["O", "2i", 0.165, 0.3245, 0.5924], ["O", "2i", 0.183, 0.1567, 0.0897], ["O", "2i", 0.3148, 0.6065, 0.7146], ["O", "2i", 0.338, 0.1722, 0.705], ["O", "2i", 0.3517, 0.9365, 0.2314], ["O", "2i", 0.3495, 0.0255, 0.0362], ["O", "2i", 0.3531, 0.253, 0.9924], ["O", "2i", 0.3565, 0.5738, 0.1264], ["O", "2i", 0.36, 0.4362, 0.2857], ["O", "2i", 0.3602, 0.8205, 0.6557], ["O", "2i", 0.3739, 1.0007, 0.5083], ["O", "2i", 0.3815, 0.7047, 0.3817], ["O", "2i", 0.3752, 0.2318, 0.3605], ["O", "2i", 0.3846, 0.4746, 0.8692], ["O", "2i", 0.4132, 0.8051, 0.0335]], "relaxed_in": "r²SCAN+U (U = 2.5 eV on Fe)", "starting_structure": "a calculated one from the Materials Project"}, "ground_state": {"method": "r²SCAN+U", "program": "dft", "energy_above_hull_meV_per_atom": 29, "magnetic_order": "ferrimagnetic", "kind_of_order_is_decided_in_this_method": false}, "notes_on_the_results": {"notes": ["The unshifted direct gap is under 0.15 eV. The dipoles grow as one over that gap, and a shift doesn't shrink them, so the absorption near the edge can be far too high. So none of the figures in these notes is given as a value.", "Optical spectrum by independent particles, in the DFT code with r²SCAN+U, without excitons, local fields, phonons or spin–orbit coupling. Every transition is moved up by 0.35 eV, which makes the least direct gap 0.43 eV, as in HSE06. That is also its band gap, to within 0.02 eV.", "The transition across r²SCAN+U's least direct gap, at a point near k = (−0.13, 0.37, 0.21), is forbidden or nearly so: its Kane energy 2|p|²/m is under 0.01 eV. No transition at that point up to 3.0 eV higher has a mean Kane energy of 1 eV. But absorption is strong just above that gap, from transitions at other k-points, so this one doesn't describe the edge, which is given no Kane energy.", "Averaged over polarisations, absorption reaches 1 per μm (10⁴ cm⁻¹) at 0.43 eV, which is 0.01 eV above the band gap of 0.42 eV, and 10 per μm at 0.44 eV. At 589 nm (2.10 eV) it is 4.5 per μm.", "Up to 7 eV, the mean ε₂, smoothed by 0.1 eV, has peaks of 0.66 at 2.1 eV and 1.9 at 3.9 eV.", "With the ions held, the mean permittivity is 6.77 in the static limit, for a long-wave index of 2.60 and a birefringence of 1.133. At 589 nm the mean refractive index is 1.79 (1.74 at 50° from a, 1.82 at 54° from c and 1.81 at 46° from b), with a birefringence of 0.077. That photon's energy lies above the direct gap, so the index there is the real part of a complex one, and can change fast with the wavelength. The mean index rises by 0.0075 from 656 to 486 nm, for an Abbe number of 104.4, which doesn't count, since the crystal absorbs at or near those wavelengths.", "Sunlight (AM1.5G) offers 66.8 mA/cm² above the band gap of 0.42 eV, of which a film 500 nm thick on a mirror, with no reflection at its front, absorbs 63.8. With only the radiative loss of a perfect absorber with that gap, the film's efficiency would be 10.2%.", "The shift exceeds the gap that it corrects, so the strength of the absorption near the edge is uncertain. In a magnet one shift for all transitions is crude, and those within an ion's own shell, which colour many such crystals, are missing. Its magnetic order, with its orbitals, has less symmetry than the given structure, and so adds to any difference between polarisations. Domains, or warmth, would average that part out.", "The remaining notes are on the crystal's structure and ground state.", "The magnetic order is undecided, since the lowest states are too close to rank with confidence.", "In its magnetic order, a distortion shifts atoms by up to 0.10 Å, which is averaged out in the structure that is given."]}, "run_times": {"this_property": ["HSE06 single point with band energies, 3 runs (70 atoms, 8 k-points, spin-polarised): from 2.5 min to 7.0 min (both of those: bands at 6 k-points) on 32 vCPUs, summing to 16 min.", "PBEsol+U single point, 2 runs (70 atoms, 8 k-points, spin-polarised): 33 to 48 s each on 16 vCPUs (Intel Xeon).", "PBEsol+U search for the lowest filling of the orbitals (70 atoms, 8 k-points, spin-polarised, light settings): 3.4 min on 16 vCPUs (Intel Xeon).", "r²SCAN+U single point with independent-particle optics (70 atoms, 128 k-points, 483 bands, k·p interpolation between the k-points, spin-polarised): 29 min on 32 vCPUs (Intel Xeon).", "r²SCAN+U single point with independent-particle optics (70 atoms, 128 k-points, 1 k-point for the optics, 119 empty bands, spin-polarised): 41 min on 32 vCPUs (Intel Xeon).", "Together these used 47 vCPU-hours."]}}